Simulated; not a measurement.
{"formula": "C30H48O", "space_group": "P1", "property": "relaxed structure and formation energy", "method": {"name": "r²SCAN+rVV10", "program": "dft", "known_error": "On molecular and organic crystals with hydrogen in our tests, none with a Hubbard U, it put 14 formation energies 0.1 eV per atom below their measured enthalpies, and made volumes 5% too small, on average. Its competing phases and elements may have used any of our builds. Put on one zero, their energies agreed within 0.13 meV per atom in nine of ten, but about one magnetic run in fifty ended in another state."}, "notes": ["The hull is built from a list of measured and predicted phases of these elements, in the same method. Most of those were relaxed by a learned potential and then loosely by DFT, which in a few left the potential's cell as it was.", "The formation energy leaves out zero-point energy, which matters with so much hydrogen.", "The cohesive energy is relative to free atoms, and not to free molecules.", "An organic compound can lie far above the hull and still keep, since its bonds change only over high barriers.", "The groups are judged by their atoms' distances, and leave out bonds to metals.", "A label such as C1 counts that element's sites, in the structure's order.", "The formation energy is relative to graphite, H₂ molecules and O₂ molecules.", "Our list of phases has no other structure of this formula, so none was compared.", "In a crystal of molecules, the gap in r²SCAN+rVV10 was typically 35 to 45% narrower than by G₀W₀ in our tests."], "structure": {"cell": {"a": 6.049, "b": 7.126, "c": 14.975, "alpha": 90.55, "beta": 97.9, "gamma": 113.68}, "sites": [["C", "1a", 0, 0, 0], ["C", "1a", 0.0027, 0.0128, 0.896], ["C", "1a", -0.0022, 0.2123, 0.8566], ["C", "1a", 0.0128, 0.2214, 0.4688], ["C", "1a", 0.035, 0.8051, 0.0276], ["C", "1a", 0.0457, 0.2116, 0.7587], ["C", "1a", 0.092, 0.8009, 0.1304], ["C", "1a", 0.1392, 0.2275, 0.2087], ["C", "1a", 0.1427, 0.9348, 0.6941], ["C", "1a", 0.1799, 0.383, 0.7223], ["C", "1a", 0.2071, 0.3878, 0.0149], ["C", "1a", 0.2022, 0.3983, 0.913], ["C", "1a", 0.2081, 0.3813, 0.6248], ["C", "1a", 0.2273, 0.1906, 0.0452], ["C", "1a", 0.3101, 0.1947, 0.149], ["C", "1a", 0.3191, 0.987, 0.1663], ["C", "1a", 0.3758, 0.8503, 0.4456], ["C", "1a", 0.5656, 0.3649, 0.1765], ["C", "1a", 0.6382, 0.8776, 0.4411], ["C", "1a", 0.629, 0.7038, 0.3778], ["C", "1a", 0.737, 0.8461, 0.7423], ["C", "1a", 0.7568, 0.9843, 0.0266], ["C", "1a", 0.7529, 0.2332, 0.8568], ["C", "1a", 0.7684, 0.8633, 0.5349], ["C", "1a", 0.7821, 0.089, 0.4046], ["C", "1a", 0.8163, 0.8163, 0.8408], ["C", "1a", 0.8083, 0.3791, 0.5606], ["C", "1a", 0.823, 0.0426, 0.6036], ["C", "1a", 0.9387, 0.0104, 0.6995], ["C", "1a", 0.9635, 0.2536, 0.5644], ["H", "1a", 0.0447, 0.3979, 0.0349], ["H", "1a", 0.0713, 0.785, 0.6566], ["H", "1a", 0.1005, 0.3716, 0.4418], ["H", "1a", 0.1225, 0.6644, 0.1484], ["H", "1a", 0.1456, 0.1518, 0.4725], ["H", "1a", 0.1353, 0.3781, 0.1992], ["H", "1a", 0.1851, 0.0226, 0.8881], ["H", "1a", 0.186, 0.7968, 0.9971], ["H", "1a", 0.1856, 0.5399, 0.8925], ["H", "1a", 0.2222, 0.9177, 0.7618], ["H", "1a", 0.2106, 0.2276, 0.2799], ["H", "1a", 0.2643, 0.5295, 0.7616], ["H", "1a", 0.2907, 0.0418, 0.662], ["H", "1a", 0.2786, 0.5383, 0.6032], ["H", "1a", 0.3435, 0.3212, 0.6134], ["H", "1a", 0.3626, 0.5227, 0.0484], ["H", "1a", 0.269, 0.7, 0.4686], ["H", "1a", 0.2856, 0.8623, 0.3787], ["H", "1a", 0.3798, 0.182, 0.0152], ["H", "1a", 0.3782, 0.4085, 0.8973], ["H", "1a", 0.3698, 0.9672, 0.4918], ["H", "1a", 0.5596, 0.5158, 0.1744], ["H", "1a", 0.5332, 0.5535, 0.4034], ["H", "1a", 0.5352, 0.7071, 0.3105], ["H", "1a", 0.6405, 0.3496, 0.2452], ["H", "1a", 0.5805, 0.8875, 0.737], ["H", "1a", 0.6053, 0.9038, 0.9723], ["H", "1a", 0.5941, 0.0888, 0.8383], ["H", "1a", 0.6917, 0.358, 0.1321], ["H", "1a", 0.6523, 0.7475, 0.8727], ["H", "1a", 0.6265, 0.296, 0.5218], ["H", "1a", 0.6468, 0.0412, 0.6145], ["H", "1a", 0.6643, 0.1722, 0.3922], ["H", "1a", 0.6728, 0.6991, 0.7028], ["H", "1a", 0.6585, 0.7177, 0.561], ["H", "1a", 0.7406, 0.2901, 0.923], ["H", "1a", 0.7541, 0.133, 0.0415], ["H", "1a", 0.7145, 0.8989, 0.0863], ["H", "1a", 0.7382, 0.3426, 0.8082], ["H", "1a", 0.7852, 0.4162, 0.6288], ["H", "1a", 0.8279, 0.0654, 0.3388], ["H", "1a", 0.8136, 0.7194, 0.3713], ["H", "1a", 0.8952, 0.7023, 0.8428], ["H", "1a", 0.8715, 0.6675, 0.0013], ["H", "1a", 0.8955, 0.5227, 0.529], ["H", "1a", 0.9398, 0.8538, 0.5253], ["H", "1a", 0.9394, 0.7998, 0.1623], ["H", "1a", 0.9518, 0.1129, 0.1954], ["O", "1a", 0.5022, 0.9708, 0.2032]], "relaxed_in": "r²SCAN+rVV10", "before_relaxation": {"source": "a measured one from the Crystallography Open Database", "space_group": "P1", "cell": {"a": 6.229, "b": 7.354, "c": 15.137, "alpha": 90.8, "beta": 97.34, "gamma": 113.63}, "sites": [["C", "1a", 0, 0, 0], ["C", "1a", 0.0001, 0.0123, 0.8966], ["C", "1a", 0.0017, 0.2078, 0.8573], ["C", "1a", 0.0182, 0.2162, 0.4731], ["C", "1a", 0.0386, 0.8128, 0.0263], ["C", "1a", 0.0523, 0.2048, 0.7605], ["C", "1a", 0.0917, 0.806, 0.1279], ["C", "1a", 0.139, 0.2284, 0.207], ["C", "1a", 0.141, 0.932, 0.6977], ["C", "1a", 0.1872, 0.3685, 0.7239], ["C", "1a", 0.2007, 0.3753, 0.014], ["C", "1a", 0.2017, 0.3859, 0.9135], ["C", "1a", 0.2149, 0.3636, 0.6277], ["C", "1a", 0.2189, 0.184, 0.0442], ["C", "1a", 0.2999, 0.1898, 0.147], ["C", "1a", 0.3061, 0.9887, 0.1661], ["C", "1a", 0.409, 0.84, 0.4478], ["C", "1a", 0.5484, 0.3527, 0.1721], ["C", "1a", 0.6689, 0.8808, 0.4454], ["C", "1a", 0.6733, 0.7216, 0.3826], ["C", "1a", 0.7449, 0.8542, 0.7442], ["C", "1a", 0.7654, 0.9828, 0.028], ["C", "1a", 0.7676, 0.2338, 0.8558], ["C", "1a", 0.7917, 0.8679, 0.5381], ["C", "1a", 0.794, 0.0877, 0.4119], ["C", "1a", 0.8141, 0.8241, 0.8418], ["C", "1a", 0.8312, 0.3708, 0.5692], ["C", "1a", 0.8385, 0.0406, 0.6064], ["C", "1a", 0.9458, 0.0085, 0.7021], ["C", "1a", 0.9757, 0.2464, 0.5686], ["H", "1a", 0.0586, 0.3791, 0.0287], ["H", "1a", 0.0785, 0.811, 0.6612], ["H", "1a", 0.0869, 0.3423, 0.4495], ["H", "1a", 0.1191, 0.6905, 0.1408], ["H", "1a", 0.1281, 0.1562, 0.4745], ["H", "1a", 0.1337, 0.3535, 0.196], ["H", "1a", 0.148, 0.0121, 0.8873], ["H", "1a", 0.1669, 0.809, 0.9996], ["H", "1a", 0.1879, 0.5049, 0.8964], ["H", "1a", 0.1966, 0.9094, 0.7562], ["H", "1a", 0.2001, 0.2294, 0.2679], ["H", "1a", 0.2667, 0.4899, 0.7599], ["H", "1a", 0.2684, 0.0283, 0.6731], ["H", "1a", 0.2811, 0.4959, 0.61], ["H", "1a", 0.3212, 0.3036, 0.6195], ["H", "1a", 0.3304, 0.4871, 0.0445], ["H", "1a", 0.33, 0.7112, 0.4678], ["H", "1a", 0.3358, 0.8466, 0.3896], ["H", "1a", 0.3466, 0.1791, 0.0175], ["H", "1a", 0.3497, 0.3928, 0.9004], ["H", "1a", 0.3996, 0.9368, 0.4876], ["H", "1a", 0.5458, 0.4784, 0.1602], ["H", "1a", 0.5922, 0.5946, 0.4038], ["H", "1a", 0.5977, 0.7277, 0.3248], ["H", "1a", 0.6007, 0.3521, 0.2338], ["H", "1a", 0.6169, 0.8942, 0.7405], ["H", "1a", 0.6398, 0.8673, 0.9982], ["H", "1a", 0.643, 0.126, 0.8208], ["H", "1a", 0.6535, 0.3292, 0.1378], ["H", "1a", 0.6755, 0.7767, 0.8698], ["H", "1a", 0.6838, 0.3046, 0.5317], ["H", "1a", 0.687, 0.037, 0.6127], ["H", "1a", 0.6888, 0.1526, 0.4068], ["H", "1a", 0.6904, 0.7304, 0.7103], ["H", "1a", 0.6967, 0.7471, 0.5613], ["H", "1a", 0.733, 0.2362, 0.9151], ["H", "1a", 0.7383, 0.0973, 0.0125], ["H", "1a", 0.7724, 0.973, 0.0908], ["H", "1a", 0.7826, 0.3553, 0.8308], ["H", "1a", 0.804, 0.3886, 0.6284], ["H", "1a", 0.832, 0.0733, 0.3542], ["H", "1a", 0.8329, 0.7424, 0.3797], ["H", "1a", 0.8741, 0.7239, 0.8434], ["H", "1a", 0.9009, 0.6981, 0.0035], ["H", "1a", 0.9156, 0.4968, 0.5477], ["H", "1a", 0.9387, 0.8622, 0.5317], ["H", "1a", 0.959, 0.7992, 0.1547], ["H", "1a", 0.9837, 0.1263, 0.1943], ["O", "1a", 0.475, 0.9736, 0.2075]]}}, "values": {"formation_energy_eV_per_atom": -0.146, "energy_above_hull_meV_per_atom": 82, "cohesive_energy_eV_per_atom": 4.53, "band_gap_eV": 4.02, "gap_is_direct": false, "least_direct_gap_eV": 4.14, "density_g_per_cm3": 1.21, "volume_Å3_per_atom": 7.39, "magnetic_order": "none", "covalent_groups_of_non_metals_per_formula_unit": {"C30H48O": 1}, "dimensions_of_bonding": 0, "is_polar": true, "nearest_neighbours_Å": {"C–H": 1.08, "C–O": 1.22, "C–C": 1.34}, "neighbours": {"C1, C3, C15, C19, C29 and C30": "4 C at 1.53 to 1.57 Å", "C2, C14 and C28": "1 H at 1.10 Å and 3 C at 1.53 to 1.57 Å", "C4, C5, C7, C11, C12, C13, C21, C24, C25 and C26": "2 H at 1.09 to 1.10 Å (105 to 108° apart) and 2 C at 1.49 to 1.56 Å (C–C–C 109 to 115°)", "C6": "3 C (1 at 1.34 and 2 at 1.53 Å)", "C8, C9, C17, C18, C20, C22, C23 and C27": "3 H at 1.09 to 1.10 Å and 1 C at 1.53 to 1.55 Å", "C10": "1 H at 1.08 Å and 2 C at 1.34 and 1.49 Å (C–C–C 121°)", "C16": "1 O at 1.22 Å and 2 C at 1.50 and 1.53 Å", "H1, H2, H3, H4, H5, H6, H7, H8, H9, H10, H11, H12, H13, H14, H15, H16, H17, H18, H19, H20, H21, H22, H23, H24, H25, H26, H27, H28, H29, H30, H31, H32, H33, H34, H35, H36, H37, H38, H39, H40, H41, H42, H43, H44, H45, H46, H47 and H48": "1 C at 1.08 to 1.10 Å", "O": "1 C at 1.22 Å"}, "lowest_mixture_of_other_formulas": [{"formula": "CH4", "space_group": "I-43m", "share_of_atoms": 0.728, "formation_energy_eV_per_atom": -0.258, "structure_is_from": "the Materials Project"}, {"formula": "C", "share_of_atoms": 0.234}, {"formula": "H2O", "space_group": "R-3", "share_of_atoms": 0.038, "formation_energy_eV_per_atom": -1.067, "structure_is_from": "the Materials Project"}], "energy_above_that_mixture_meV_per_atom": 82}, "measured": ["Measured at 293 K: a = 6.229 Å, b = 7.354 Å, c = 15.137 Å, α = 90.80°, β = 97.34° and γ = 113.63° (Parvez et al., Acta Crystallographica C, 1999; COD 2008143). The relaxed volume is 7.1% smaller. In the measured cell, the relaxed fractional coordinates put every atom but H within 0.24 Å of its measured place, and every H within 0.53 Å. A measured place of H is often rough, above all where it was found with X-rays, which hardly see H and put it too near the atom that it is bonded to."], "notes_on_the_results": {"notes": ["DFT reaches this structure both by itself and after a learned potential has taken the relaxation's first steps. No distortion of lower symmetry was looked for, except any that an order of spins or orbitals brings, so the crystal may be unstable against one.", "Its volume ends 7% smaller than in the measured structure from which it began. The calculation leaves out thermal and zero-point expansion.", "The strongest bonds, judged by their lengths, form separate C₃₀H₄₈O groups, and the shortest contact between those is H–H at 2.15 Å. Between atoms other than H it is C–O at 3.17 Å.", "No moments survive from a start with parallel spins.", "The band gap is indirect, from Γ to the zone-boundary point k = (−0.5, 0.5, 0.5). The least direct gap lies at Γ. Here k is in the reciprocal axes of the conventional cell."]}, "run_times": {"relaxation_and_ground_state": ["The learned potential PET-MAD, first guess at the structure, which DFT may not use (79 atoms): 55 s on 4 vCPUs (Intel Xeon).", "r²SCAN+rVV10 single point, 2 runs (79 atoms, 18 k-points, spin-polarised): 27 to 31 s each on 16 vCPUs (AMD EPYC).", "r²SCAN+rVV10 relaxation, 4 runs (79 atoms): from 22 s (12 k-points, 6 steps) to 51 s (72 k-points, 2 steps) on 16 vCPUs (AMD EPYC), summing to 2.4 min.", "r²SCAN+rVV10 single point with band energies, 3 runs (79 atoms, 24 k-points): from 20 s (bands at 15 k-points) to 48 s (bands at 79 k-points) on 16 vCPUs (AMD EPYC), summing to 95 s.", "Together these used 82 vCPU-minutes."]}}